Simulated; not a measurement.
{"formula": "CdAlBiTe", "space_group": "R3m", "property": "surface energy and band edges", "of": {"face": "(1 1 -2 0)", "termination": "CdAlBiTe, with CdAlBiTe at 2.26 Å beneath it as cut"}, "method": {"name": "r²SCAN+rVV10 on a slab, with HSE06 for the band edges that are marked so", "program": "dft", "known_error": "In our tests on ten faces, ionisation energies were on average 0.4 eV off in HSE06 and 0.8 in r²SCAN, and up to 1.1 and 1.7 too low (MgO), and seven faces' affinities 0.3 and 0.4 eV off on average, and up to 0.9 and 1.2; the surface energy is untested."}, "notes": ["The cut breaks 3.4 Al–Bi (2.75 Å) and 3.4 Cd–Te (2.83 Å) bonds per nm², for the two new faces together.", "The slab is bare and stoichiometric. A learned potential (PET-OMat) chose its cut and starting positions, from which r²SCAN+rVV10 relaxed it, with its middle held. A reconstruction may have been missed.", "The remaining notes are on the crystal's structure and ground state.", "Without spin–orbit coupling, the gap in r²SCAN+rVV10 of a compound of Pb, Bi or Po can be far wider than the real one, as it is in PbTe and Bi₂Te₃.", "With spin–orbit coupling a gap in r²SCAN+rVV10 is usually too narrow, so it needn't be nearer the real one than the gap without."], "caution": "Some of these results are doubtful; see the notes after them.", "values": {"surface_energy_J_per_m2": 0.45, "ionisation_energy_eV": 4.83, "electron_affinity_eV": 4.39, "ionisation_energy_hse06_eV": 4.97, "electron_affinity_hse06_eV": 4.33, "gap_at_face_eV": 0.44, "tensile_surface_stress_averaged_over_directions_N_per_m": 0.5, "outer_atoms_move_out_from_slab_middle_A": {"Cd": -0.53, "Al": -0.63, "Bi": 0.29, "Te": 0.26}}, "structure": {"cell": {"a": 4.523, "c": 22.387}, "sites": [["Cd", "3a", 0, 0, 0], ["Al", "3a", 0, 0, 0.4989], ["Bi", "3a", 0, 0, 0.1271], ["Te", "3a", 0, 0, 0.6175]], "relaxed_in": "r²SCAN+rVV10", "starting_structure": "a calculated one, made by putting other elements into a structure from the Materials Project or the Crystallography Open Database and relaxing it with the learned potential PET-OMat", "slab": {"atoms": 40, "thickness_A": 22.6, "surface_cell": {"a": 7.83, "b": 7.91, "gamma": 70.7}}}, "ground_state": {"method": "r²SCAN+rVV10", "program": "dft", "energy_above_hull_meV_per_atom": 12, "magnetic_order": "none"}, "notes_on_the_results": {"notes": ["The values leave out spin–orbit coupling, which takes the crystal's gap from 0.44 to 0.00 eV, and can move both band edges. If it inverts the bands, the real face may have states that cross the gap."]}, "run_times": {"this_property": ["The learned potential PET-OMat, first guess at the structure, which DFT may not use (4 atoms): 10 s on 4 vCPUs (AMD EPYC).", "The learned potential PET-OMat, screening and relaxations of candidate slabs, 4 runs (at most 128 atoms): from 46 s (1 face) to 2.6 min (12 faces) on 16 vCPUs (AMD EPYC), summing to 5.2 min.", "r²SCAN+rVV10 relaxation in a fixed cell, 5 runs (cell with vacuum): from 26 s (16 atoms, 15 k-points, 5 steps) to 67 s (40 atoms, 9 k-points, 5 steps) on 16 vCPUs (AMD EPYC), summing to 4.2 min.", "r²SCAN+rVV10 single point, 16 runs: from 15 s (16 atoms, 15 k-points, cell with vacuum) to 3.2 min (48 atoms, 42 k-points, cell with vacuum) on 16 vCPUs, summing to 20 min.", "r²SCAN+rVV10 single point, 7 runs: from 15 s (4 atoms, 252 k-points) to 86 s (4 atoms, 1,584 k-points) on 4 vCPUs (AMD EPYC), summing to 4.3 min.", "r²SCAN+rVV10 single point with band energies, 2 runs (cell with vacuum): 78 s (40 atoms, 16 k-points, bands at 20 k-points) and 2.5 min (24 atoms, 84 k-points, bands at 29 k-points) on 16 vCPUs (AMD EPYC).", "r²SCAN+rVV10 single point with band energies, 2 runs (4 atoms, bands at 1 k-point): 8 s (108 k-points) and 9 s (196 k-points) on 4 vCPUs (AMD EPYC).", "HSE06 single point (4 atoms, 108 k-points): 13 s on 16 vCPUs (AMD EPYC).", "HSE06 single point, 2 runs (cell with vacuum): 10 min (16 atoms, 15 k-points) and 17 min (28 atoms, 9 k-points) on 16 vCPUs (AMD EPYC).", "Together these used 16 vCPU-hours.", "These runs were for 6 cuts of its faces together."]}}